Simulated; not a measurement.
{"film": "organosilicate glass (SiCOH) with two methyl groups to three Si", "guest": "Cu", "charge": "+1", "method": "Plane-wave PAW DFT in our DFT code, at Γ, in fixed periodic cells with one added atom of the guest. Many starts were proposed by a learned potential, and r²SCAN found every structure here, with a cutoff of 330 eV, coarse grids and a held total spin. Energies are single points at those structures, with a free spin and the program's search for lower electronic states, in r²SCAN, r²SCAN+rVV10 and PBEsol at 570 eV, and in HSE06 and DD-PBE0 at 510 eV. (The cutoffs are smooth, and the program's warnings quote their upper ends, 10% higher.) Another method may prefer another site, spin or path than r²SCAN's. DD-PBE0 is PBE0 with 1/ε∞ of exact exchange, here 0.48. A full shell with a wide gap was tested for a magnetic state only in r²SCAN. There is no spin–orbit coupling, and no thermal or zero-point term. A cell's highest filled and lowest empty Kohn–Sham levels are given where they lie at the guest, shifted for its images, which can put them outside the gap.", "cells": "The film is modelled by 5 periodic cells, with no surface, which were chosen from 12 for a low energy and a wide gap. Each was built from chosen groups, with no dangling bond, by Wooten, Winer and Weaire's bond switching on our own rough springs, at a chosen 1.45 g/cm³, so its chemistry is assumed, and a deposited film has more defects. The learned potential PET-MAD-S 1.6 then relaxed each, with or without a brief anneal, and kept whichever of 50 or more local disturbances lowered it, and r²SCAN+rVV10 relaxed it to zero stress. This record uses 4 of them.", "check_against_measurements": "This film and charge haven't been checked. In the method's main check, which it missed, singly charged ions' barriers in SiO₂ and As₂Se₃ were about a quarter too low. Six looser comparisons were from 56% too low to 31% too high, and four disputed or doubtful measurements were missed by factors of 2 to 9.", "known_errors": "Cells' barriers scatter by a median 21% of their mean. A missed chain leaves a barrier too high, and a missed site too low. Searched twice as hard from another seed, 11 barriers under 2.8 eV moved by a mean of 7% (37% at worst). Higher ones are usually too high: 11 moved by a mean of 12% (39% at worst), mostly downwards. The RPA, at r²SCAN's structures, differed from 113 full shells' barriers by a mean of 4%, and VASP's r²SCAN from 14 barriers by 1%. In cells four times as large, 9 barriers at charge +1 moved by a mean of 1.4%, and 3 other saddles weren't found again. Real films have rarer and deeper traps, and other defects, than a few small cells do.", "film_alone": {"atoms_in_a_cell": {"Si": 27, "C": 18, "O": 45, "H": 54}, "density_g_per_cm3": 1.6, "r²SCAN_permittivity_at_Γ_as_a_median_of_three_cells": {"static": 3.08, "optical": 2.09}, "gap_at_Γ_eV": {"r²SCAN": 6.3, "r²SCAN+rVV10": 6.16, "PBEsol": 5.66, "HSE06": 7.13, "DD-PBE0": 9.95}}, "definitions": "A cell's barrier is the highest top on the lowest chain of hops found that takes the guest from its lowest site to a site at least 10 Å away, and counts from the lowest site. The search, in r²SCAN, pulled the guest from the low sites in many directions, ran elastic bands between some of them, converged the saddles that mattered, and relaxed to both sides of each. The other methods were run only at the first site and r²SCAN's one or two highest tops, so they can miss their own highest. It's that atom's own barrier, with no field and no other defect. The charge is the whole cell's, and the barrier has no correction for its images. The film's strain energy is that of its atoms as they stand, with the guest taken away, over the untouched film. Its lasting change compares the last site with the first, each emptied and relaxed. Two of the film's atoms count as bonded up to 0.33 Å over their covalent radii's sum, unless both are Si, Ge, B or P and they share two or more N, O or C neighbours. A bond is listed as broken or made only if their distance also changes by over 0.5 Å, and a metal's contacts with metals, Si or Ge aren't listed.", "this_charge's_mean_energy_over_the_stablest_at_mid-gap_eV": {"r²SCAN": 0.0, "HSE06": 0.0}, "mean_barrier_eV": {"r²SCAN": 0.78, "r²SCAN+rVV10": 0.79, "PBEsol": 0.74, "HSE06": 0.7, "DD-PBE0": 0.66}, "methods_spread_percent_of_r²SCAN's": 17, "methods_agree_on_the_cells'_order": true, "rates": {"about": "log₁₀ of the rate a second of such a move, from each method's mean barrier, with an assumed prefactor of 10¹³ a second, no field, and the film and the charge unchanged. An error of 0.2 eV is 1.5 powers of ten at 400 °C.", "100 °C": {"r²SCAN": 2.5, "r²SCAN+rVV10": 2.3, "PBEsol": 3.0, "HSE06": 3.5, "DD-PBE0": 4.1, "r²SCAN's_slowest_and_fastest_cells": [1.6, 4.2]}, "400 °C": {"r²SCAN": 7.2, "r²SCAN+rVV10": 7.1, "PBEsol": 7.5, "HSE06": 7.8, "DD-PBE0": 8.1, "r²SCAN's_slowest_and_fastest_cells": [6.7, 8.1]}}, "by_cell": {"cell 1": {"search": "195 pulls and 8 bands met 111 sites and 25 converged saddles, in 9,167 force calls, of which the last 4,014 gained little or nothing.", "barrier_eV": {"r²SCAN": 0.82, "r²SCAN+rVV10": 0.84, "PBEsol": 0.79, "HSE06": 0.74, "DD-PBE0": 0.71, "RPA on r²SCAN's orbitals, at Γ only, with a screening cutoff of 400 eV": 0.82}, "r²SCAN": {"lowest_site": {"film's_bonds_changed": "none", "neighbours_Å": "O 1.92, O 1.96, O 2.44", "guest's_Bader_charge_e": 0.74, "cell's_moment_μB": 0, "highest_filled_level": {"over_the_film's_valence_edge_eV": 1.05, "share_on_the_guest": 0.85}, "film's_strain_energy_eV": 0.54, "atoms_within_3.6_Å_of_the_guest_xyz": "O -0.48 0.33 -1.83; O 0.43 -0.67 1.79; H 0.67 2.12 0.78; O -2.02 -0.26 1.36; O 0.07 -2.17 -1.54; Si -0.98 -0.34 2.61; Si -0.10 -1.07 -2.71; Si 1.57 -1.89 1.70; H 2.30 2.01 0.07; C 1.71 2.48 0.86; Si -0.79 1.86 -2.39; O 2.78 -1.21 0.89; O 0.89 -3.06 0.80; O -1.91 2.54 -1.46; H 2.10 2.14 1.82; H -3.24 0.07 -1.36; O -0.88 1.14 3.23"}, "highest_top": {"distance_from_the_lowest_site_Å": 10.2, "film's_bonds_changed_since_then": "none", "neighbours_Å": "O 1.95, O 1.98, H 2.12", "guest's_Bader_charge_e": 0.73, "cell's_moment_μB": 0, "highest_filled_level": {"over_the_film's_valence_edge_eV": 0.63, "share_on_the_guest": 0.86}, "lowest_empty_level": {"over_the_film's_valence_edge_eV": 3.89, "share_on_the_guest": 0.37}, "film's_strain_energy_eV": 0.57, "atoms_within_3.6_Å_of_the_guest_xyz": "O -1.22 -1.17 -0.97; O -0.72 1.59 0.92; H 1.79 0.94 -0.62; H 0.85 -0.69 2.34; O -1.72 1.33 -1.46; H 0.82 -2.48 0.92; H 1.53 -2.31 -0.70; Si 0.09 1.66 2.38; Si -2.20 -0.17 -1.91; C 1.98 2.03 -0.76; Si -1.82 2.30 -0.14; H 1.10 2.48 -1.21; C 0.81 -2.87 -0.10; C 0.25 -0.07 3.01; Si -0.84 -2.80 -0.90; H -0.72 -0.55 3.14; O 1.53 2.29 2.06"}, "hops": [{"top_eV": 0.69, "neighbours_at_the_top_Å": "H 1.68, O 1.95, H 1.98", "next_site_eV": 0.35, "neighbours_there_Å": "H 1.68, O 2.09, O 2.17, O 2.33", "guest_moves_Å": 2.3, "film's_largest_move_Å": 1.0, "lesser_sites_passed": 1}, {"top_eV": 0.58, "neighbours_at_the_top_Å": "O 2.01, O 2.02, H 2.07, O 2.18", "next_site_eV": 0.4, "neighbours_there_Å": "H 1.69, O 1.94, O 2.23", "guest_moves_Å": 4.5, "film's_largest_move_Å": 1.2, "lesser_sites_passed": 3}, {"top_eV": 0.51, "neighbours_at_the_top_Å": "H 1.72, O 1.96, O 2.50", "next_site_eV": 0.11, "neighbours_there_Å": "O 1.89, O 1.89", "guest_moves_Å": 2.3, "film's_largest_move_Å": 1.0, "lesser_sites_passed": 1}, {"top_eV": 0.65, "neighbours_at_the_top_Å": "H 1.94, O 1.95, O 2.00", "next_site_eV": 0.55, "neighbours_there_Å": "H 1.69, O 1.92, O 2.12", "guest_moves_Å": 4.0, "film's_largest_move_Å": 1.7, "lesser_sites_passed": 3}, {"top_eV": 0.82, "neighbours_at_the_top_Å": "O 1.95, O 1.98, H 2.12", "next_site_eV": 0.58, "neighbours_there_Å": "H 1.72, H 1.98, O 1.98, O 2.29, O 2.50", "guest_moves_Å": 2.2, "film's_largest_move_Å": 1.0}], "film's_bonds_changed_at_the_end": "none", "lasting_change_in_the_film_eV": 0.0}}, "cell 2": {"search": "275 pulls and 8 bands met 76 sites and 27 converged saddles, in 7,668 force calls, of which the last 3,717 gained little or nothing.", "barrier_eV": {"r²SCAN": 0.65, "r²SCAN+rVV10": 0.68, "PBEsol": 0.68, "HSE06": 0.53, "DD-PBE0": 0.54}, "r²SCAN": {"lowest_site": {"film's_bonds_changed": "none", "neighbours_Å": "O 1.97, O 1.99, O 2.41", "guest's_Bader_charge_e": 0.74, "cell's_moment_μB": 0, "highest_filled_level": {"over_the_film's_valence_edge_eV": 1.19, "share_on_the_guest": 0.86}, "film's_strain_energy_eV": 0.5, "atoms_within_3.6_Å_of_the_guest_xyz": "O 1.24 0.50 -1.45; O -0.55 -0.92 1.67; O -2.06 -0.57 -1.11; O -0.22 2.25 1.37; Si 0.76 -1.90 2.06; O 1.24 -2.55 0.66; O -2.17 1.92 -0.36; O 2.79 0.62 0.67; Si 2.60 1.27 -0.80; Si -1.42 -1.70 -2.13; O -0.63 -2.77 -1.20; Si -1.85 2.21 1.21; Si 1.02 -0.05 -3.01; O -0.34 -0.91 -3.05; Si -1.89 -0.51 2.60; O -2.42 0.91 2.02; Si -3.05 0.72 -1.02; O 1.90 -0.90 2.62; Si 0.82 -3.35 -0.71; Si 2.71 0.46 2.28"}, "highest_top": {"distance_from_the_lowest_site_Å": 4.3, "film's_bonds_changed_since_then": "none", "neighbours_Å": "O 2.02, O 2.18, O 2.29", "guest's_Bader_charge_e": 0.75, "cell's_moment_μB": 0, "highest_filled_level": {"over_the_film's_valence_edge_eV": 0.87, "share_on_the_guest": 0.89}, "lowest_empty_level": {"over_the_film's_valence_edge_eV": 4.38, "share_on_the_guest": 0.41}, "film's_strain_energy_eV": 0.73, "atoms_within_3.6_Å_of_the_guest_xyz": "O 0.53 -1.79 0.76; O 0.94 1.18 -1.58; O -1.54 1.40 -0.96; H 0.92 0.53 2.35; Si -0.55 1.37 -2.29; O -0.06 -2.12 -1.72; H 2.33 0.72 1.28; C 1.93 0.16 2.13; Si 0.11 -2.96 -0.35; Si 1.87 -1.65 1.77; H -0.30 2.92 1.15; O -0.90 -0.02 -3.08; Si -1.27 -1.53 -2.60; H 2.79 -1.27 -1.28; O -2.56 -1.52 -1.64; Si 2.50 0.99 -2.19"}, "hops": [{"top_eV": 0.14, "neighbours_at_the_top_Å": "O 1.90, O 1.91", "next_site_eV": 0.04, "neighbours_there_Å": "O 1.87, O 1.90, O 2.51", "guest_moves_Å": 1.5, "film's_largest_move_Å": 0.8, "lesser_sites_passed": 2}, {"top_eV": 0.65, "neighbours_at_the_top_Å": "O 2.02, O 2.18, O 2.29", "next_site_eV": 0.41, "neighbours_there_Å": "O 1.91, O 1.93, O 2.57", "guest_moves_Å": 3.3, "film's_largest_move_Å": 1.4, "lesser_sites_passed": 1}, {"top_eV": 0.63, "neighbours_at_the_top_Å": "H 1.93, O 1.93, H 1.97, O 2.42", "next_site_eV": 0.44, "neighbours_there_Å": "H 1.77, H 1.79, O 1.89", "guest_moves_Å": 1.1, "film's_largest_move_Å": 1.1}, {"top_eV": 0.63, "neighbours_at_the_top_Å": "H 1.83, H 1.91, O 2.12, O 2.23, O 2.37", "next_site_eV": 0.26, "neighbours_there_Å": "O 1.92, O 1.93", "guest_moves_Å": 3.2, "film's_largest_move_Å": 1.3, "lesser_sites_passed": 3}, {"top_eV": 0.62, "neighbours_at_the_top_Å": "H 1.69, O 1.99, H 2.09, O 2.37", "next_site_eV": 0.56, "neighbours_there_Å": "H 1.93, H 1.95, O 2.06, H 2.08, H 2.17", "guest_moves_Å": 3.2, "film's_largest_move_Å": 1.0, "lesser_sites_passed": 3}], "film's_bonds_changed_at_the_end": "none", "lasting_change_in_the_film_eV": 0.0}}, "cell 3": {"search": "132 pulls and 4 bands met 64 sites and 18 converged saddles, in 5,211 force calls, of which the last 4,043 gained little or nothing.", "barrier_eV": {"r²SCAN": 0.85, "r²SCAN+rVV10": 0.85, "PBEsol": 0.83, "HSE06": 0.77, "DD-PBE0": 0.7}, "r²SCAN": {"lowest_site": {"film's_bonds_changed": "none", "neighbours_Å": "O 1.89, O 1.90", "guest's_Bader_charge_e": 0.72, "cell's_moment_μB": 0, "highest_filled_level": {"over_the_film's_valence_edge_eV": 0.24, "share_on_the_guest": 0.86}, "film's_strain_energy_eV": 0.59, "atoms_within_3.6_Å_of_the_guest_xyz": "O 0.63 0.49 -1.72; O -0.74 -0.66 1.62; H 1.00 2.14 1.23; Si -2.05 -1.63 1.13; O -1.55 1.84 -1.73; H 1.29 -2.48 -1.03; O -1.54 -2.59 -0.05; Si -0.04 1.92 -2.33; H 2.61 -1.50 -0.35; Si 1.75 -0.53 -2.45; C 2.16 -1.88 -1.28; Si -0.56 -0.02 3.17; O -3.19 -0.63 0.63"}, "highest_top": {"distance_from_the_lowest_site_Å": 3.2, "film's_bonds_changed_since_then": "none", "neighbours_Å": "O 1.95, O 2.08, O 2.39", "guest's_Bader_charge_e": 0.74, "cell's_moment_μB": 0, "highest_filled_level": {"over_the_film's_valence_edge_eV": 0.52, "share_on_the_guest": 0.88}, "lowest_empty_level": {"over_the_film's_valence_edge_eV": 4.07, "share_on_the_guest": 0.44}, "film's_strain_energy_eV": 0.57, "atoms_within_3.6_Å_of_the_guest_xyz": "O -1.11 1.60 0.01; O -0.25 -1.79 -1.02; O -0.18 -1.84 1.52; Si 0.44 -2.62 0.23; H 0.45 0.45 -2.63; O -2.04 -0.07 -1.83; Si -2.51 0.94 -0.67; H 2.31 0.34 1.87; H 1.73 1.51 -1.99; Si -1.62 -1.65 -1.97; O 2.01 -2.30 0.11; Si -1.17 2.49 1.44; O -3.21 0.12 0.54; O 0.29 2.55 2.05; H 2.82 1.59 0.72; C 1.39 0.94 -2.87; C 2.77 1.32 1.78"}, "hops": [{"top_eV": 0.85, "neighbours_at_the_top_Å": "O 1.95, O 2.08, O 2.39", "next_site_eV": 0.58, "neighbours_there_Å": "O 1.90, O 1.91", "guest_moves_Å": 3.7, "film's_largest_move_Å": 1.0, "lesser_sites_passed": 1}, {"top_eV": 0.71, "neighbours_at_the_top_Å": "O 1.97, H 2.00, O 2.21, O 2.33", "next_site_eV": 0.46, "neighbours_there_Å": "O 1.92, O 1.96", "guest_moves_Å": 1.2, "film's_largest_move_Å": 0.8}, {"top_eV": 0.59, "neighbours_at_the_top_Å": "O 2.07, O 2.08, O 2.25, O 2.48", "next_site_eV": 0.27, "neighbours_there_Å": "O 1.88, O 1.90", "guest_moves_Å": 2.4, "film's_largest_move_Å": 0.8, "lesser_sites_passed": 1}, {"top_eV": 0.63, "neighbours_at_the_top_Å": "H 1.81, H 2.14, O 2.20, O 2.20, O 2.55", "next_site_eV": 0.14, "neighbours_there_Å": "O 1.88, O 1.89", "guest_moves_Å": 4.0, "film's_largest_move_Å": 1.1, "lesser_sites_passed": 1}, {"top_eV": 0.64, "top_is": "the highest point of a pull or a band, as no saddle converged", "neighbours_at_the_top_Å": "O 2.05, O 2.12, H 2.15", "next_site_eV": 0.15, "neighbours_there_Å": "O 1.88, O 1.90", "guest_moves_Å": 0.0, "film's_largest_move_Å": 0.9}, {"top_eV": 0.67, "neighbours_at_the_top_Å": "O 1.99, O 2.23, O 2.27", "next_site_eV": 0.2, "neighbours_there_Å": "O 1.91, O 1.92", "guest_moves_Å": 2.4, "film's_largest_move_Å": 1.5}], "film's_bonds_changed_at_the_end": "none", "lasting_change_in_the_film_eV": 0.0}}, "cell 4": {"search": "296 pulls and 9 bands met 120 sites and 27 converged saddles, in 11,802 force calls, of which the last 3,900 gained little or nothing.", "barrier_eV": {"r²SCAN": 0.79, "r²SCAN+rVV10": 0.8, "PBEsol": 0.67, "HSE06": 0.76, "DD-PBE0": 0.7}, "r²SCAN": {"lowest_site": {"film's_bonds_changed": "none", "neighbours_Å": "O 1.90, O 1.93", "guest's_Bader_charge_e": 0.73, "cell's_moment_μB": 0, "highest_filled_level": {"over_the_film's_valence_edge_eV": 0.43, "share_on_the_guest": 0.87}, "film's_strain_energy_eV": 0.6, "atoms_within_3.6_Å_of_the_guest_xyz": "O 0.74 -1.26 -1.20; O -0.72 1.37 1.15; O 1.38 2.26 0.07; Si 0.34 2.67 1.20; O 2.11 0.84 -1.97; H -2.20 -1.21 1.68; H -2.99 -0.54 0.24; Si 2.12 -0.77 -2.08; Si -0.09 -2.71 -1.57; Si -2.27 1.22 1.81; C -2.88 -0.43 1.32; O -0.83 -3.14 -0.20; Si 2.33 2.27 -1.25; H -2.76 1.90 -1.21"}, "highest_top": {"distance_from_the_lowest_site_Å": 3.0, "film's_bonds_changed_since_then": "none", "neighbours_Å": "H 1.86, O 2.10, O 2.10, O 2.50", "guest's_Bader_charge_e": 0.74, "cell's_moment_μB": 0, "highest_filled_level": {"over_the_film's_valence_edge_eV": 0.75, "share_on_the_guest": 0.85}, "lowest_empty_level": {"over_the_film's_valence_edge_eV": 4.47, "share_on_the_guest": 0.33}, "film's_strain_energy_eV": 0.65, "atoms_within_3.6_Å_of_the_guest_xyz": "H -1.64 -0.71 -0.52; O 1.87 -0.53 0.78; O 0.33 1.46 -1.48; C -1.78 -0.37 -1.57; O -1.73 -0.09 1.80; O 0.94 1.48 1.96; Si -1.20 1.32 -2.11; Si 1.54 0.02 2.31; H -1.35 -1.13 -2.23; H -0.47 -2.84 0.76; O 0.44 -0.97 2.93; Si 3.11 -0.49 -0.34; Si -1.12 -1.39 2.64; O 2.84 0.76 -1.32; Si 1.87 1.95 -1.82; H -2.87 -0.42 -1.67; C -1.20 -2.88 1.57; Si -2.44 1.33 2.21"}, "hops": [{"top_eV": 0.79, "neighbours_at_the_top_Å": "H 1.86, O 2.10, O 2.10, O 2.50", "next_site_eV": 0.44, "neighbours_there_Å": "O 1.92, O 1.99, O 2.30", "guest_moves_Å": 3.7, "film's_largest_move_Å": 1.7, "lesser_sites_passed": 3}, {"top_eV": 0.56, "neighbours_at_the_top_Å": "O 1.92, O 2.02, O 2.21, O 2.53", "next_site_eV": 0.11, "neighbours_there_Å": "O 1.93, O 1.93", "guest_moves_Å": 3.6, "film's_largest_move_Å": 1.3, "lesser_sites_passed": 3}, {"top_eV": 0.67, "neighbours_at_the_top_Å": "O 2.06, O 2.21, O 2.38, O 2.56", "next_site_eV": 0.27, "neighbours_there_Å": "O 1.88, O 1.90, O 2.44", "guest_moves_Å": 2.6, "film's_largest_move_Å": 1.0}, {"top_eV": 0.69, "neighbours_at_the_top_Å": "H 1.72, O 1.96, O 2.11, O 2.49", "next_site_eV": 0.61, "neighbours_there_Å": "H 1.69, O 1.89, O 2.48, Si 2.50", "guest_moves_Å": 2.1, "film's_largest_move_Å": 1.0}], "film's_bonds_changed_at_the_end": "none", "lasting_change_in_the_film_eV": 0.0}}}, "run_times": ["further relaxations at one charge, in r²SCAN at the searches' cutoff, in our DFT code, 4 runs (145 atoms): 56 to 71 s each on one H200.", "a stretch of the search for hops, in r²SCAN at the searches' cutoff, in our DFT code, 4 runs (145 atoms): 603 to 1,296 s each on one H200.", "single points in r²SCAN, with the search for lower states, in our DFT code, 12 runs (144 to 145 atoms): 113 to 432 s each on 8 vCPUs (AMD EPYC).", "single points in r²SCAN, then r²SCAN+rVV10, then PBEsol, with the search for lower states, in our DFT code, 12 runs (145 atoms): 111 to 163 s each on 8 vCPUs (AMD EPYC, Intel Xeon).", "single points in HSE06, then DD-PBE0, with the search for lower states, in our DFT code, 12 runs (145 atoms): 15 to 22 s each on one H200.", "relaxations of the film with the guest taken out, in r²SCAN at the searches' cutoff, in our DFT code, 4 runs (144 atoms): 167 to 276 s each on 4 vCPUs (AMD EPYC).", "single point with r²SCAN, then the RPA, in our DFT code, 3 runs (145 atoms): 52 to 65 s each on one H200."]}